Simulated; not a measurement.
{"formula": "ScPSe", "space_group": "P4/nmm", "property": "optical response and colour of a metal", "method": {"name": "r²SCAN", "program": "dft", "known_error": "In our tests on 21 metals, its reflectance near 633 nm missed the measured one by 4 percentage points in the median, but by 19 to 28 in copper, TiN and AuAl₂, and in an earlier test by 38 in VN."}, "notes": ["The spectrum is that of independent particles, without local fields or spin–orbit coupling. The free electrons' damping isn't calculated, but taken as 0.1 eV. The transitions between bands are smeared by 0.1 eV, and their lifetimes, which would smooth peaks and dips, are left out.", "A reflectance is a flat surface's at normal incidence, and the colour is that of its mirror reflection in daylight. They and ε are means over polarisations. The film is free-standing and has that mean ε, and the sunlight is AM1.5G. The sphere is far smaller than the wavelength, and a value for a range is a mean over photon energy. The dip is the lowest clear local minimum from 390 to 750 nm, and its place is only rough.", "The lowest plasmon is taken as the first energy at which ε₁ rises through zero with an ε₂ under 2, or under 5 if that zero is sharp. The strongest peak of energy loss can lie far higher."], "structure": {"origin_choice": 2, "cell": {"a": 3.599, "c": 8.457}, "sites": [["Sc", "2c", 0.25, 0.25, 0.2593], ["P", "2a", 0.75, 0.25, 0], ["Se", "2c", 0.25, 0.25, 0.6297]], "relaxed_in": "r²SCAN", "starting_structure": "a calculated one from the Alexandria database"}, "values": {"unscreened_plasma_energy_of_free_electrons_eV": 4.44, "least_unscreened_plasma_energy_over_polarisations_eV": 1.11, "polarisation_of_plasmon_and_onset": "across c", "lowest_plasmon_eV": 1.36, "interband_onset_eV": null, "width_of_clear_window_above_plasmon_eV": 0.0, "reflectance_percent": {"450 nm": 45, "550 nm": 39, "633 nm": 45, "650 nm": 47}, "permittivity_at_633_nm": {"ε1": 3.4, "ε2": 11}, "dip_in_reflectance": {"wavelength_nm": 560, "reflectance_percent": 38}, "interband_ε2": {"0.5 eV": 35, "0.75 eV": 6.5, "1 eV": 2.7, "1.25 eV": 2.3, "1.5 eV": 11, "2 eV": 10, "3 eV": 13, "5 eV": 11}, "colour_CIELAB": {"L*": 70, "a*": 4, "b*": -5, "C*": 6}, "sunlight_absorbed_by_an_opaque_piece_percent": 48, "daylight_through_a_10_nm_film_percent": 38, "width_of_hyperbolic_range_eV": 0.85, "absorption_of_a_small_sphere_in_water_um2_per_um3": {"400 to 700 nm": 14, "700 to 1350 nm": 6.3}, "mean_interband_ε2_from_800_to_2500_nm": 7.5}, "ground_state": {"method": "r²SCAN", "program": "dft", "energy_above_hull_meV_per_atom": 83, "magnetic_order": "none"}, "notes_on_the_results": {"notes": ["The free electrons' plasma energy is 4.44 eV (5.4 across c and 1.1 along c). The plasmon is given for light polarised across c, where the crystal conducts best. With the transitions between bands, the lowest plasmon lies at 1.36 eV, where that polarisation's ε₁ rises through zero and ε₂, with the free electrons' part, is 4.8. With such a loss a zero counts only if its width is under a fifth of its energy, and this one's width is 0.12 eV, which depends on the assumed damping. By axis, the lowest plasmons are: 1.36 eV across c and none under 8 eV (a zero at 0.23 eV is too damped) along c.", "Up to 8 eV, the mean ε₂ of the transitions between bands has local peaks of 18 at 1.6 eV and 14 at 2.7 eV. For light polarised across c, the ε₂ of the transitions between bands is already over 1 at 0.3 eV, the lowest energy that is looked at, so no onset is given. It is over 1 at the plasmon, so no clear window, in which it would stay under 1, opens there.", "At 633 nm, by axis, ε is −1.9 + 11i across c and 14 + 9.3i along c. Depending on the polarisation, it reflects 48% across c and 39% along c, a contrast of 9 points.", "Between 0.5 and 5 eV, a small sphere of it in water absorbs with its most prominent peak at 1.31 eV, where its cross-section for each volume is 24 μm² per μm³ and ε is −3.6 + 3.9i for the polarisation that absorbs most. By 5 eV that cross-section has risen further, to 47. The sphere's plasmon needs ε₁ near −3.5 and a small ε₂.", "From 0.45 eV to 1.30 eV the crystal is hyperbolic: ε₁ is negative for one polarisation and positive for another, and in both larger in size than ε₂. The loss matters least at 1.08 eV, where ε is −22 + 4.4i across c and 14 + 2.8i along c. Its lower end is set by the positive ε₁, and just beyond it ε is 9.7 + 9.8i along c. Its upper end is set by the negative ε₁, and just beyond it ε is −3.6 + 3.9i across c."]}, "run_times": {"this_property": ["r²SCAN single point with independent-particle optics (6 atoms, 576 k-points, 76 bands, k·p interpolation between the k-points): 3.1 min on 4 vCPUs (Intel Xeon)."]}}